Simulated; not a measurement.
{"formula": "Co4ZnAl5", "space_group": "P4/mmm", "property": "Bader charges", "method": {"name": "r²SCAN, with Bader's analysis of the density", "program": "our DFT code", "known_error": "In our tests on over 100 crystals, our DFT code's and VASP's mean charges of an element differed by 0.01 e in the median, and by about 0.3 e at most, in perchlorates, where our DFT code's match a calculation with all the electrons."}, "notes": ["Sites are numbered by element in the order of the structure's list, and are given only where an element's atoms differ by 0.05 e or more.", "A Bader charge is not an oxidation state: in a salt it's usually smaller, and in an alloy it also counts how the atoms share the space.", "Our own script averages the atoms' charges, and gives any maximum of the density on a bond between two like atoms of a non-metal or metalloid to those atoms.", "Electrons between the atoms, as in an electride, count as an atom's unless the density has a maximum there.", "The remaining notes are on the crystal's structure and ground state.", "r²SCAN puts the magnetic metals Cr, Fe and Co too low in energy beside many of their compounds, so one that has been made can seem unstable, most of all where that element is among its competing phases.", "r²SCAN can give a metal moments that are too large, or that the real one lacks, and can choose the wrong order."], "structure": {"cell": {"a": 2.883, "c": 14.505}, "sites": [["Co", "2g", 0, 0, 0.2088], ["Co", "2g", 0, 0, 0.4041], ["Zn", "1a", 0, 0, 0], ["Al", "1d", 0.5, 0.5, 0.5], ["Al", "2h", 0.5, 0.5, 0.1199], ["Al", "2h", 0.5, 0.5, 0.3087]], "relaxed_in": "r²SCAN", "starting_structure": "a calculated one from the Alexandria database"}, "values": {"mean_charges_e": {"Co": -2.12, "Zn": -0.84, "Al": 1.86}, "charges_of_unlike_sites_e": {"Co1": -2.22, "Co2": -2.03, "Al1": 1.98, "Al2": 1.7, "Al3": 1.97}, "mean_basin_volumes_Å3": {"Co": 18.5, "Zn": 17.3, "Al": 5.9}}, "ground_state": {"method": "r²SCAN", "program": "our DFT code", "energy_above_hull_meV_per_atom": 37, "magnetic_order": "antiferromagnetic"}, "run_times": {"this_property": ["Our DFT code, r²SCAN single point with Bader charges (10 atoms, 864 k-points, spin-polarised): 49 s on 16 vCPUs (AMD EPYC)."]}}